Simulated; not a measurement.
{"formula": "PtTeCl2", "space_group": "P2_1/m", "property": "effective masses", "method": {"name": "r²SCAN+rVV10 without spin–orbit coupling or phonons, as the bare bands' conductivity masses, averaged over each edge's carriers at 300 K", "program": "The DFT code and BoltzTraP2 26.3.1", "known_error": "In our tests against HSE06 with spin–orbit coupling, r²SCAN's mean masses were 8% off for the electrons of 12 semiconductors and 13% off for the holes of nine, which were mostly too light."}, "notes": ["A carrier's mass is the harmonic mean over directions.", "The distance to the next band is the least at one k-point, among the states within 0.1 eV of the edge.", "Coordinates of k are in the reciprocal axes of the conventional cell.", "The remaining notes are on the crystal's structure and ground state.", "In our tests on compounds of Rh, Ir, Pd, Pt or Au with oxygen or a halogen, the gap in r²SCAN+rVV10 was typically 30 to 50% narrower than HSE06's, which may itself be too wide."], "caution": "Some of these results are doubtful; see the notes after them.", "values": {"electron_mass_mₑ": 0.49, "electron_masses_by_direction_mₑ": {"along b": 0.29, "at 13° from [10−1]": 0.49, "at 10° from [101]": 1.8}, "electron_density_of_states_mass_mₑ": 0.99, "effective_density_of_conduction_states_at_300_K_per_cm3": 2.5e+19, "conduction_bottom_at": "near k = (0.03, 0.28, −0.5)", "distance_to_the_next_conduction_band_eV": 0.12, "hole_mass_mₑ": 1.3, "hole_masses_by_direction_mₑ": {"at 9° from c": 0.8, "along b": 1.1, "at 9° from the normal to the bc plane": 6.4}, "hole_density_of_states_mass_mₑ": 2.1, "effective_density_of_valence_states_at_300_K_per_cm3": 7.7e+19, "valence_top_at": "near k = (0.33, 0, −0.04)", "distance_to_the_next_valence_band_eV": 0.39}, "structure": {"cell": {"a": 7.849, "b": 3.712, "c": 7.481, "beta": 111.94}, "sites": [["Pt", "2e", 0.1627, 0.25, 0.2108], ["Te", "2e", 0.7822, 0.25, 0.9941], ["Cl", "2e", 0.4541, 0.25, 0.7703], ["Cl", "2e", 0.8762, 0.25, 0.5943]], "relaxed_in": "r²SCAN+rVV10", "starting_structure": "a calculated one from the Alexandria database"}, "ground_state": {"method": "r²SCAN+rVV10", "program": "dft", "energy_above_hull_meV_per_atom": 7, "magnetic_order": "none"}, "notes_on_the_results": {"notes": ["HSE06 puts the valence top at zone-boundary point k = (0.5, 0, 0), so the holes' masses may differ from these."]}, "run_times": {"this_property": ["r²SCAN+rVV10 single point with band energies, 2 runs (8 atoms, 48 k-points): 7 s (bands at 2 k-points) and 15 s (bands at 80 k-points) on 4 vCPUs (Intel Xeon).", "r²SCAN+rVV10 single point with band energies, 4 runs (8 atoms, 48 k-points): from 7 s (bands at 281 k-points) to 39 s (bands at 320 k-points) on 16 vCPUs, summing to 71 s.", "BoltzTraP2, band interpolation and Boltzmann transport (8 atoms, 4 bands, 574 irreducible k-points): 7 s on 4 vCPUs (AMD EPYC).", "Together these used 21 vCPU-minutes."]}}